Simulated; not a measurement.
{"formula": "LaRu4Sb12", "space_group": "Im-3", "property": "the elastic constants, and the bulk, shear and Young's moduli", "method": {"name": "small strains, starting from the crystal as relaxed in LDA", "program": "our DFT code", "run_in": "LDA", "as_run": ["Our DFT code strained the relaxed crystal, in LDA."], "in_general": "The cell is strained slightly along each independent direction, its atoms are relaxed, and the elastic constants are read from the stresses, in the ground state's own method and magnetic order. The moduli are Hill's means for a dense polycrystal at 0 K. They say how a perfect crystal gives at first, and nothing of when it yields or breaks. Our DFT code, VASP or ABINIT gives the forces and stresses, and our own scripts fit the constants to them. Outside our DFT code they also relax the atoms, and they correct VASP's stress for its cutoff."}, "notes": ["Our DFT code strained the relaxed crystal, in LDA."], "structure": {"cell": {"a": 9.206}, "sites": [["La", "2a", 0, 0, 0], ["Ru", "8c", 0.25, 0.25, 0.25], ["Sb", "24g", 0, 0.1585, 0.3406]], "relaxed_in": "LDA", "starting_structure": "a calculated one from the Materials Project"}, "values": {"bulk_modulus_in_GPa": 113, "shear_modulus_in_GPa": 56, "Young's_modulus_in_GPa": 145}, "notes_on_the_results": {"notes": ["Elastic constants in GPa (atoms relaxed under strains of about 2%): C₁₁ = 221, C₁₂ = 58.4, C₄₄ = 43.8.", "A polycrystal, by Hill's mean: bulk modulus 113 GPa, shear modulus 56.3 GPa, Young's modulus 145 GPa, Poisson's ratio 0.29."]}, "run_times": {"this_calculation": ["Our DFT code, LDA relaxation in a fixed cell for the elastic constants, 2 runs (17 atoms, 9×9×9 k-mesh, 5 steps): 3.0 to 5.7 min each on 16 vCPUs."]}}